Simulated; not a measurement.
{"formula": "U2(C2O4)F6·2H2O", "space_group": "C2/c", "property": "effective masses", "method": {"name": "r²SCAN+U without spin–orbit coupling or phonons, as the bare bands' conductivity masses, averaged over each edge's carriers at 300 K", "program": "The DFT code and BoltzTraP2 26.3.1"}, "notes": ["A carrier's mass is the harmonic mean over directions.", "The distance to the next band is the least at one k-point, among the states within 0.1 eV of the edge.", "The moments are held in their order, which a real crystal may have lost at 300 K. Another order, even of nearly the same energy, can halve or double a heavy mass.", "Values are capped at 50 mₑ. A heavier mass is only rough, and the interpolation's noise can make it far too light.", "These masses can depend strongly on the U, and with the same U two codes differed by a quarter in one of our tests. Real carriers in such a crystal may hop as small polarons, which are left out.", "In reality an actinide's 5f bands are much changed by spin–orbit coupling and by correlation, which are left out, so the figures for any edge that is made of them are only a rough guide.", "Coordinates of k are in the reciprocal axes of the conventional cell.", "The remaining notes are on the crystal's structure and ground state.", "The ground state's moments on uranium are the spins alone, without the orbital moments that spin–orbit coupling brings. The real moments on uranium, and their order, may be quite different, or they may vanish.", "In our tests on UO₂, CeO₂ and CeF₃, the gap in r²SCAN+U was about 1 to 3 eV too narrow (against the measured gaps in Chen and Kaltsoyannis, J. Phys. Chem. C 126, 11426, 2022; Lukens et al., Chemical Science, 2023; and Itoh et al., Journal of Luminescence, 2009).", "With spin–orbit coupling a gap in r²SCAN+U is usually too narrow, so it needn't be nearer the real one than the gap without.", "r²SCAN+U can choose the wrong magnetic order, or give one to a crystal that really has none."], "caution": "Some of these results are doubtful; see the notes after them.", "values": {"electron_mass_mₑ": "over 50", "electron_masses_by_direction_mₑ": {"along b": "over 50", "along c": "over 50", "normal to the bc plane": "over 50"}, "electron_density_of_states_mass_mₑ": 30, "effective_density_of_conduction_states_at_300_K_per_cm3": 4e+21, "conduction_bottom_at": "zone-boundary point k = (1, 0, 0)", "distance_to_the_next_conduction_band_of_its_spin_eV": 0.0, "hole_mass_mₑ": "over 50", "hole_masses_by_direction_mₑ": {"along c": 27, "along b": "over 50", "normal to the bc plane": "over 50"}, "hole_density_of_states_mass_mₑ": 32, "effective_density_of_valence_states_at_300_K_per_cm3": 4.6e+21, "valence_top_at": "zone-boundary point k = (1, 0, 0)", "distance_to_the_next_valence_band_of_its_spin_eV": 0.0}, "structure": {"cell": {"a": 17.409, "b": 6.053, "c": 8.625, "beta": 96.3}, "sites": [["U", "8f", 0.173, 0.1159, 0.1285], ["H", "8f", 0.0862, 0.4492, 0.6907], ["H", "8f", 0.1343, 0.4784, 0.3448], ["C", "8f", 0.0038, 0.114, 0.5401], ["O", "8f", 0.0522, 0.2419, 0.9826], ["O", "8f", 0.0666, 0.152, 0.6233], ["O", "8f", 0.1085, 0.4217, 0.2467], ["F", "8f", 0.1557, 0.0473, 0.39], ["F", "8f", 0.2023, 0.4079, 0.9805], ["F", "8f", 0.2327, 0.205, 0.7092]], "relaxed_in": "r²SCAN+U (U = 1 eV on uranium)", "starting_structure": "a measured one from the Crystallography Open Database"}, "ground_state": {"method": "r²SCAN+U", "program": "dft", "energy_above_hull_meV_per_atom": 4, "magnetic_order": "antiferromagnetic", "kind_of_order_is_decided_in_this_method": false}, "notes_on_the_results": {"notes": ["Electrons, whose edge lies at the zone-boundary point k = (1, 0, 0): 95 mₑ along b, 130 along c and 20000 normal to the bc plane, with a harmonic mean of 160. Their density-of-states mass, with all bands and valleys, is 29.6 mₑ. At the edge's own wavevector, the next band of its spin lies 0.01 eV higher. Among the states within 0.1 eV of the edge, that vertical distance falls to zero.", "Holes, whose edge lies at the zone-boundary point k = (1, 0, 0): 27.1 mₑ along c, 360 along b and 2700 normal to the bc plane, with a harmonic mean of 75. Their density-of-states mass, with all bands and valleys, is 32.3 mₑ. At the edge's own wavevector, the next band of its spin lies 0.05 eV lower. Among the states within 0.1 eV of the edge, that vertical distance falls to zero.", "The gap of these bands, 1.93 eV, is well under HSE06's, 3.48, so their edges may be other states than the real ones, or have other shapes.", "A check of the slopes at some points suggests that the interpolation makes the holes about 13% too heavy.", "The remaining notes are on the crystal's structure and ground state.", "The magnetic order is undecided, since the lowest states are too close to rank with confidence.", "The gap depends on the order: in r²SCAN+U and on the same k-points, another state, with a net moment of 1.0 μB per formula unit, has a gap that is 0.14 eV narrower."], "on_the_method": {"known_error": "We have no test on magnets or on bands as narrow as its electrons' and holes', whose masses depend strongly on the functional and the U, and whose real carriers often hop as small polarons."}}, "run_times": {"this_property": ["r²SCAN+U single point with band energies, 5 runs (40 atoms, 100 k-points, spin-polarised): from 92 s (bands at 1 k-point) to 13 min (bands at 320 k-points) on 16 vCPUs, summing to 30 min.", "BoltzTraP2, band interpolation and Boltzmann transport (40 atoms, 20 bands, 99 irreducible k-points): 5 s on 4 vCPUs (AMD EPYC).", "Together these used 8.0 vCPU-hours."]}}